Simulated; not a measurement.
{"formula": "LiMnVF6", "space_group": "P321", "property": "magnetic ground state among collinear orders", "method": {"name": "r²SCAN+U (U = 1.7 eV on Mn and 1 eV on V)", "program": "dft", "known_error": "On oxides and halides with a U in our tests, it told rightly whether a magnet has a net moment or is an antiferromagnet in 158 of 184, missed measured ordered moments by 0.3 μB on average, and gave an order to 10 of 11 that really have none. Its competing phases and elements may have used any of our builds. Put on one zero, their energies agreed within 0.13 meV per atom in nine of ten, but about one magnetic run in fifty ended in another state."}, "notes": ["The moments are spins alone, and a site's is that within a sphere whose radius is about 0.4 of its atom's shortest bond.", "In our tests on five chlorides and bromides, the gap in r²SCAN with a U was up to 1.5 eV too narrow. We have tested no fluoride, whose gap may be several eV too narrow."], "caution": "Some of these results are doubtful; see the notes after them.", "values": {"magnetic_order": "ferrimagnetic", "kind_of_order_is_decided_in_this_method": false, "net_moment_μB_per_formula_unit": 3.0, "magnetisation_T": 0.34, "site_moments_μB": {"Mn": 4.25, "V": -1.52}, "list_of_orders": [{"order": "the ground state's order (spins opposed in all of the Mn–V pairs at 3.71 Å, all at 3.74 Å and none of the V–V pairs at 4.73 Å)", "energy_meV_per_magnetic_atom": -4.7}, {"order": "spins opposed in 1/3 of the Mn–V pairs at 3.71 Å, all at 3.74 Å and none of the V–V pairs at 4.73 Å", "energy_meV_per_magnetic_atom": -4.6}, {"order": "spins opposed in half of the Mn–V pairs at 3.71 Å, half at 3.74 Å and 2/3 of the V–V pairs at 4.73 Å", "energy_meV_per_magnetic_atom": -3.8}, {"order": "parallel spins", "energy_meV_per_magnetic_atom": 0}]}, "structure": {"cell": {"a": 8.702, "c": 4.65}, "sites": [["Li", "1a", 0, 0, 0], ["Li", "2d", "1/3", "2/3", 0.5066], ["Mn", "3e", 0.6457, 0, 0], ["V", "3f", 0.314, 0, 0.5], ["F", "6g", 0.1094, 0.5314, 0.2735], ["F", "6g", 0.107, 0.2206, 0.2421], ["F", "6g", 0.2184, 0.7787, 0.7255]], "relaxed_in": "r²SCAN+U (U = 1.7 eV on Mn and 1 eV on V)", "starting_structure": "a measured one from the Crystallography Open Database"}, "ground_state": {"method": "r²SCAN+U", "program": "dft", "energy_above_hull_meV_per_atom": 0}, "notes_on_the_results": {"notes": ["By their coarse meshes of k-points, the list's energies can be several meV off.", "The magnetic order is undecided, since the lowest states are too close to rank with confidence. One of them has opposed spins and no net moment, and the values are for another. Spins are opposed in all of the Mn–V pairs at 3.71 Å and in all at 3.74 Å.", "This is the lowest state found from 15 collinear starts. The list's distances and energies, per Mn or V atom, are from rougher runs with fewer k-points, on the structure relaxed from parallel spins. With the full k-points, and relaxed only where that promised a gain, this state lies 4.8 meV per Mn or V atom below parallel spins. Relaxing this order promised next to no gain, so its structure is the one to which the parallel start relaxed. The list leaves out further states, from −3.3 up.", "The electrons with a U may settle in several states, and this is the lowest that a search found in this cell."]}}